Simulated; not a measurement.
{"formula": "Sr2MnSbO6", "space_group": "I4/m", "property": "phonon spectrum", "method": {"name": "harmonic phonons by finite displacements in r²SCAN+U", "program": "The DFT code for the forces and phonopy 4.13 for the interpolation, with our own scripts for the force constants and sums", "known_error": "In our tests of r²SCAN on magnetic insulators, mostly with a U, the highest optical frequency at Γ, without any longitudinal shift, was typically 1% from the measured one and at worst 35% (17 crystals), and the entropy, which lacks the spins' part, up to 22% too low (4)."}, "notes": ["The force constants are from frozen waves at 4 distinct wavevectors, on a superlattice that is at least 10 Å across.", "The LO–TO splitting is from Born charges and ε∞ found by perturbation theory with PBEsol+U, on the crystal as relaxed in PBEsol+U, with a U of 3.9 eV on Mn, so the longitudinal modes and the highest frequency are less sure than the rest.", "The sums over the modes are given whether or not the crystal survives to each temperature, and leave out anharmonicity, thermal expansion and the spins' part.", "An instability between the calculated wavevectors could be missed, as could a weak one to a uniform strain.", "The Debye temperature is that of a Debye spectrum with the same mean frequency, and can lie far from the usual one, which rests on the sound waves.", "The dispersion's lines are in the reciprocal axes of the conventional cell, and run from Γ up to the wave that doubles the primitive cell. A point with * is interpolated, which is least sure for the lowest branches, and can make a real mode imaginary. At ζ = 0 the longitudinal modes have their shift for that direction.", "Wavevectors q are in the reciprocal axes of the conventional cell.", "The values leave out spin–orbit coupling.", "The remaining notes are on the crystal's structure and ground state.", "In our tests on oxides, the gap in r²SCAN with a U missed measured ones by 0.5 eV on average, and was about as often too wide as too narrow.", "r²SCAN+U can choose the wrong magnetic order, or give one to a crystal that really has none."], "structure": {"cell": {"a": 5.459, "c": 8.385}, "sites": [["Sr", "4d", 0, 0.5, 0.25], ["Mn", "2a", 0, 0, 0], ["Sb", "2b", 0, 0, 0.5], ["O", "4e", 0, 0, 0.2665], ["O", "8h", 0.1999, 0.2915, 0]], "relaxed_in": "r²SCAN+U (U = 1.7 eV on Mn)", "starting_structure": "a calculated one from the Materials Project"}, "values": {"has_imaginary_modes": false, "highest_frequency_cm-1": 757, "optical_frequencies_at_gamma_cm-1": [88, 88, 140, 146, 146, 148, 148, 165, 218, 225, 265, 265, 270, 300, 300, 324, 371, 371, 386, 386, 424, 525, 538, 633, 633, 633, 757], "frequencies_at_zone_boundary_cm-1": {"q = (1/2, 1/2, 0)": [72, 95, 109, 112, 115, 152, 158, 158, 170, 176, 205, 239, 260, 280, 292, 296, 305, 311, 328, 335, 353, 423, 428, 470, 538, 623, 624, 631, 715, 717], "q = (1/2, 0, 1/2)": [79, 99, 110, 111, 121, 125, 168, 174, 178, 180, 204, 225, 229, 245, 286, 288, 302, 330, 344, 360, 363, 377, 439, 439, 568, 576, 589, 616, 743, 750], "q = (0, 0, 1)": [102, 106, 106, 106, 106, 144, 144, 150, 172, 204, 227, 231, 231, 254, 254, 283, 328, 328, 332, 332, 387, 387, 435, 446, 512, 634, 634, 635, 647, 750]}, "dispersion_cm-1": {"(ζ, 0, 0)": {"ζ = 0": [0, 0, 0, 88, 88, 140, 146, 146, 148, 165, 165, 218, 225, 265, 269, 270, 300, 324, 359, 371, 386, 386, 423, 424, 525, 538, 633, 633, 742, 757], "ζ = 1/2*": [88, 91, 103, 118, 126, 135, 151, 168, 181, 182, 201, 228, 240, 262, 277, 282, 315, 326, 329, 352, 365, 402, 421, 447, 555, 575, 589, 632, 737, 754], "ζ = 1": [102, 106, 106, 106, 106, 144, 144, 150, 172, 204, 227, 231, 231, 254, 254, 283, 328, 328, 332, 332, 387, 387, 435, 446, 512, 634, 634, 635, 647, 750]}, "(ζ, ζ, 0)": {"ζ = 0": [0, 0, 0, 88, 88, 140, 146, 146, 148, 165, 165, 218, 225, 265, 269, 270, 300, 324, 359, 371, 386, 386, 423, 424, 525, 538, 633, 633, 742, 757], "ζ = 1/4*": [60, 83, 106, 122, 128, 130, 135, 150, 163, 165, 186, 236, 245, 269, 275, 277, 307, 325, 328, 345, 377, 408, 425, 443, 536, 567, 627, 632, 732, 748], "ζ = 1/2": [72, 95, 109, 112, 115, 152, 158, 158, 170, 176, 205, 239, 260, 280, 292, 296, 305, 311, 328, 335, 353, 423, 428, 470, 538, 623, 624, 631, 715, 717]}, "(0, 0, ζ)": {"ζ = 0": [0, 0, 0, 88, 88, 140, 146, 146, 148, 148, 187, 218, 265, 265, 265, 270, 300, 300, 371, 371, 386, 386, 410, 424, 525, 538, 633, 633, 682, 757], "ζ = 1/2*": [63, 63, 105, 121, 127, 127, 142, 142, 166, 166, 178, 216, 242, 267, 267, 276, 309, 309, 359, 359, 388, 388, 422, 435, 518, 579, 633, 633, 672, 756], "ζ = 1": [102, 106, 106, 106, 106, 144, 144, 150, 172, 204, 227, 231, 231, 254, 254, 283, 328, 328, 332, 332, 387, 387, 435, 446, 512, 634, 634, 635, 647, 750]}}, "density_of_states": {"bin_width_cm-1": 40, "percent_of_modes": [0, 2, 12, 10, 12, 7, 7, 8, 9, 6, 4, 3, 0, 3, 3, 7, 0, 1, 5]}, "mean_frequency_cm-1": 320, "mean_frequency_by_element_cm-1": {"Sr": 134, "Mn": 280, "Sb": 248, "O": 401}, "debye_temperature_of_the_mean_frequency_K": 614, "widest_gap_cm-1": 42, "branch_groups": [{"branches": 24, "range_cm-1": [0, 470], "kinetic_energy_percent": {"O": 51, "Sr": 25, "Mn": 12, "Sb": 12}}, {"branches": 4, "range_cm-1": [512, 635], "kinetic_energy_percent": {"O": 95}}, {"branches": 2, "range_cm-1": [647, 757], "kinetic_energy_percent": {"O": 95}}], "zero_point_energy_meV_per_atom": 59.5, "vibrational_free_energy_meV_per_atom": {"50 K": 59, "100 K": 58, "200 K": 47, "298 K": 29, "600 K": -65, "1000 K": -246}, "vibrational_entropy_J_per_K_mol_atoms": {"50 K": 1.3, "100 K": 5.5, "200 K": 14.4, "298 K": 21.7, "600 K": 37.1, "1000 K": 49.3}, "isochoric_heat_capacity_J_per_K_mol_atoms": {"50 K": 3.3, "100 K": 9.2, "200 K": 16.5, "298 K": 20.0, "600 K": 23.4, "1000 K": 24.4}, "isochoric_specific_heat_at_298_K_J_per_g_K": 0.446, "mean_on_site_force_constant_N_per_m": {"Sr": 107, "Mn": 300, "Sb": 585, "O": 184}, "rms_displacement_along_one_axis_at_298_K_Å": {"Sr": 0.081, "Mn": 0.061, "Sb": 0.052, "O": 0.089}, "rms_displacement_along_one_axis_at_0_K_Å": {"Sr": 0.04, "Mn": 0.037, "Sb": 0.028, "O": 0.059}, "rms_displacement_by_axis_at_298_K_Å": {"Sr": {"c": 0.084, "perpendicular to c": 0.079}, "Mn": {"c": 0.074, "perpendicular to c": 0.053}, "Sb": {"c": 0.053, "perpendicular to c": 0.052}, "O": {"c": 0.096, "perpendicular to c": 0.085}}}, "ground_state": {"method": "r²SCAN+U", "program": "dft", "energy_above_hull_meV_per_atom": 0, "magnetic_order": "ferromagnetic"}, "notes_on_the_results": {"notes": ["The optical frequencies at Γ are without the shift of the longitudinal modes, which takes none above the highest.", "The zone's boundary is listed only where a wave doubles the cell. The softest mode there has 57% of its kinetic energy on O and 43% on Sr. O moves furthest.", "The forces are those of its calculated ferromagnetic order at 0 K.", "The remaining notes are on the crystal's structure and ground state.", "The gap depends on the magnetic order: on the k-points of the final runs in r²SCAN+U, an order with opposed spins at +8.4 meV per Mn has a gap about 0.5 eV wider than the given order's."]}, "run_times": {"this_property": ["r²SCAN+U single point, 2 runs (10 atoms, 8×8×8 k-mesh, spin-polarised): 14 to 42 s each on 16 vCPUs (AMD EPYC).", "r²SCAN+U single point, 45 runs (spin-polarised): from 22 s (10 atoms, 8×8×8 k-mesh) to 87 s (20 atoms, 256 k-points) on 16 vCPUs (AMD EPYC), summing to 44 min.", "PBEsol+U single point, 6 runs (10 atoms, spin-polarised): from 6 s (75 k-points) to 17 s (8×8×8 k-mesh) on 4 vCPUs (AMD EPYC), summing to 55 s.", "PBEsol+U search for the lowest filling of the orbitals, 2 runs (10 atoms, 3×3×3 k-mesh, spin-polarised, light settings): 3 to 4 s each on 4 vCPUs (AMD EPYC).", "PBEsol+U relaxation (10 atoms, 144 k-points, spin-polarised, 6 steps): 17 s on 4 vCPUs (AMD EPYC).", "PBEsol+U single point with band energies (10 atoms, 300 k-points, bands at 150 k-points, spin-polarised): 12 s on 16 vCPUs (AMD EPYC).", "PBEsol+U single point with band energies (10 atoms, 300 k-points, bands at 31 k-points, spin-polarised): 14 s on 4 vCPUs (AMD EPYC).", "PBEsol+U DFPT permittivity and Born charges with their ground state (10 atoms, 5×5×5 k-mesh, further k-points of its own for the field's response, spin-polarised): 21 s on 16 vCPUs (AMD EPYC).", "phonopy, phonon spectrum and thermal properties from given force constants (10 atoms): 5 s on 4 vCPUs (AMD EPYC).", "phonopy, phonon density of states from given force constants (10 atoms): 3 s on 4 vCPUs (AMD EPYC).", "phonopy, phonon dispersion from given force constants (10 atoms): 2 s on 4 vCPUs (AMD EPYC).", "Together these used 12 vCPU-hours."]}}